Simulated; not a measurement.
{"step": "CH2C* → CH2* + C*", "face": "Mo₃Si(110)", "about": "Part of a network of reactions for the thermal atomic layer deposition of Mo3Si on itself. The slab was cut from the crystal at rev-vdW-DF2's lattice (a = 4.891 Å), and is 6.7 Å thick, with its lowest 44% of atoms held and Si outermost. In rev-vdW-DF2 it had the lowest surface energy of 15 endings of 5 low-index faces that aren't polar, each in its smallest cell, at chemical potentials midway between those of the film's equilibria with its two neighbouring solids. In rev-vdW-DF2's tests of this slab with Cl, CO and an adatom, a finer k-mesh than the energies' moved an energy of adsorption by up to 0.008 eV (0.5%), a wider cell (where the site was the same) by 0.005 eV (0.3%), and more held layers by 0.05 eV (3.1%), where the percentages are of those energies' mean size.", "method": "Plane-wave PAW DFT in our DFT code. rev-vdW-DF2 made the structures and vibrations, from starts that learned potentials proposed, and r²SCAN+rVV10, optB88-vdW and RPBE are single points on those structures. optB88-vdW is close kin to rev-vdW-DF2, so their agreement shows little, and RPBE has no dispersion, so it binds large fragments too weakly. A star marks what is adsorbed. Each fragment is alone in its cell on a clean face, where a film that grows is crowded and rough. Energies are electronic, with no zero-point energy unless they say so. The slab is Mo48Si24, with its lowest 32 atoms held, in a cell of 1.35 nm² by 22.5 Å, with a dipole correction. Its k-mesh is 2×2 shifted for structures and 3×3 shifted for energies, which are extrapolated from a Gaussian smearing of 0.2 eV. Each energy had a search for lower electronic states. rev-vdW-DF2's also tested for a magnet, and the other methods have spin only where it found one. Wavenumbers are with the slab held still, so by the reduced mass the stretch of a bond to one of its atoms is too low, by up to about half where that atom is much the lighter. Reactants and products are each at their lowest found, and apart, from runs that aren't among those timed here. Atoms count as bonded within 1.22 times the sum of their covalent radii plus 0.1 Å, and hollows of different stacking aren't told apart.", "search": "The learned potential PET-MAD began 18 scans and 40 guesses with the bonds half made, and refined the lowest, which it also tried at 24 other places. Another learned potential climbed from 32 copies of the lowest tops. DFT tried 2 of the lowest paths, and a lower one may exist. Moves between sites and conformers are taken to be faster than the step. One calculator jumped between all these structures, which is the likely cause of any warning on its trajectory's energy.", "known_errors": ["Against 15 barriers of small molecules on Ru, Rh, Ir and NiAl, derived from measurements (three are those of functionals that match molecular beams, one of them RPBE), the mean absolute error was 0.41 eV (46% of the mean size) in rev-vdW-DF2, 0.50 (55%) in r²SCAN+rVV10, 0.35 (39%) in optB88-vdW and 0.16 (18%) in RPBE. On average rev-vdW-DF2 put the 7 from the gas 0.56 eV (77%) too low, the 5 splittings on the surface 0.29 eV (31%) too low and the 3 recombinations 0.28 eV (22%) too high. In rev-vdW-DF2, 29 differences between them of over 0.2 eV (0.87 on average) were 58% off, and 86% had the right sign. So rev-vdW-DF2 missed our pass mark (0.2 eV and 25%, with differences under 50% off and 85% right in sign). RPBE met it. Trends between faces are barely tested. No measured case had a halogen, a precursor or a large ligand, or was on Mo or a silicide.", "A random 162 steps were searched again on PET-MAD alone, about three times as hard and from another seed. In rev-vdW-DF2 its top was over 0.1 eV lower (about 14% of a typical barrier) in 24, and that much higher in 11. Only 10 of the lower ones were converged saddles that lead to the products, and those were at most 0.5 eV lower.", "As a test of the program alone, VASP made r²SCAN+rVV10 single points on the same structures for 1099 steps of smaller fragments without spin. Its barriers differed from our DFT code's by a mean 0.004 eV (0.6% of their mean size), and by at most 0.03."], "outcome": "The top is a saddle that was converged on DFT's forces, with a negative curvature along its mode. DFT relaxations from its two sides gave the structures before and after it. Those could stop at 0.05 eV/Å, so either may be a shelf and no true minimum.", "top_above_the_reactants_eV": {"rev-vdW-DF2": 1.73, "r²SCAN+rVV10": 1.8, "optB88-vdW": 1.8, "RPBE": 1.85, "range": "0.12 eV, 7% of their mean size (0.07 eV without RPBE)"}, "reaction_energy_eV": {"rev-vdW-DF2": 1.14, "r²SCAN+rVV10": 1.16, "optB88-vdW": 1.16, "RPBE": 1.2, "range": "0.06 eV, 5% of their mean size (0.02 eV without RPBE)", "signs": "agree"}, "rates": {"about": "By transition-state theory, at kT/h over the highest in free energy of the top and the two sides, with no tunnelling, diffusion or count of equivalent paths. Where two fragments meet, a constant is per site, and is to be multiplied by both coverages. The adsorbate's atoms vibrate harmonically on a rigid slab, with imaginary modes and those under 50 cm⁻¹ raised to that, which understates the entropy of what is loosely bound.", "°C": [200, 300, 400], "forward": {"rev-vdW-DF2_zero_point_change_to_the_top_eV": -0.09, "rev-vdW-DF2_prefactor_over_the_top_at_300_°C_per_s": "7.1e+12", "log10_rate_constant_per_s": {"rev-vdW-DF2": [-4.7, -1.6, 0.6], "r²SCAN+rVV10": [-5.5, -2.2, 0.1], "optB88-vdW": [-5.4, -2.2, 0.1], "RPBE": [-6.0, -2.7, -0.3], "range": [1.3, 1.1, 0.9], "range_without_RPBE": [0.8, 0.6, 0.5]}}, "backward": {"rev-vdW-DF2_zero_point_change_to_the_top_eV": -0.01, "rev-vdW-DF2_prefactor_over_the_top_at_300_°C_per_s": "5.3e+12", "log10_rate_constant_per_s": {"rev-vdW-DF2": [6.5, 7.6, 8.4], "r²SCAN+rVV10": [6.0, 7.2, 8.0], "optB88-vdW": [6.1, 7.3, 8.1], "RPBE": [5.9, 7.1, 7.9], "range": [0.6, 0.5, 0.5], "range_without_RPBE": [0.5, 0.4, 0.4]}}}, "in_rev-vdW-DF2": {"apart": {"CH2C*": "C to 2 Mo and 1 Si; C to 1 Mo", "CH2*": "C to 1 Mo and 1 Si", "C*": "C to 3 Mo and 1 Si"}, "along_the_path": {"before": {"eV_against_the_top_on_the_structures_mesh": -1.02, "parting_C1–C2_Å": 1.49, "bonded": "C to 3 Mo and 1 Si; C to 1 Mo and 1 Si; H to 1 Mo"}, "top": {"eV_against_the_top_on_the_structures_mesh": 0.0, "parting_C1–C2_Å": 2.08, "bonded": "C to 3 Mo and 1 Si; C to 1 Mo and 1 Si"}, "after": {"eV_against_the_top_on_the_structures_mesh": -0.62, "parting_C1–C2_Å": 2.68, "bonded": "C to 3 Mo and 1 Si; C to 1 Mo and 1 Si"}}, "at_the_top": {"bonds_to_the_slab_Å": {"C1–Si(s)": [1.9], "C1–Mo(s)": [2.06, 2.14, 2.22], "C2–Si(s)": [1.88], "C2–Mo(s)": [2.38]}, "own_bonds_Å": {"C2–H3": 1.1, "C2–H4": 1.1}, "bader_charge_e": -2.06, "bader_charges_e": {"C1": -1.32, "C2": -0.86, "H3": 0.05, "H4": 0.07}, "work_function_eV": {"clean": 4.7, "with_it": 4.6}, "d_band_centre_of_the_bonded_atoms_when_clean_eV": -0.36, "largest_move_of_a_slab_atom_Å": 0.29, "wavenumbers_cm-1": "450i 253 312 417 552 559 603 761 846 1313 2961 3044", "structure_Å": "C1 0.00 0.00 0.12; C2 -0.28 1.63 1.38; H3 0.45 2.02 2.11; H4 -0.96 0.92 1.86; Mo(s) 0.94 -1.03 -1.61; Mo(s) -1.15 0.44 -1.63; Mo(s) 1.20 1.56 -0.48; Si(s) -1.05 -1.58 0.12; Si(s) -1.15 2.74 0.13"}}, "run_times": ["a search for a fragment's poses with the learned potential PET-MAD (76 atoms): 154 s on 16 vCPUs (AMD EPYC).", "a search for a step's saddles with the learned potential PET-MAD (76 atoms): 917 s on 16 vCPUs (Intel Xeon).", "rev-vdW-DF2 search for a saddle and its ends in our DFT code, with the learned potential PET-MAD choosing the steps (76 atoms): 575 s on 16 vCPUs (AMD EPYC).", "rev-vdW-DF2 relaxation of a slab in our DFT code (72 atoms): 31 s on 16 vCPUs (AMD EPYC).", "rev-vdW-DF2 single point on a slab in our DFT code, with a search for lower electronic states, 3 runs (72 to 76 atoms): 19 to 259 s each on 16 vCPUs (AMD EPYC).", "r²SCAN+rVV10 single point on a slab in our DFT code, with a search for lower electronic states, 2 runs (72 to 76 atoms): 95 to 410 s each on 16 vCPUs (AMD EPYC, Intel Xeon).", "optB88-vdW single point on a slab in our DFT code, with a search for lower electronic states, 2 runs (72 to 76 atoms): 30 to 41 s each on 16 vCPUs (AMD EPYC).", "RPBE single point on a slab in our DFT code, with a search for lower electronic states, 2 runs (72 to 76 atoms): 39 to 45 s each on 16 vCPUs (AMD EPYC, Intel Xeon).", "searches for saddles and their ends with a learned potential, and not DFT (76 atoms): 5 s on one shared H100.", "rev-vdW-DF2 force constants of an adsorbate by finite differences in our DFT code (76 atoms): 366 s on 16 vCPUs (AMD EPYC)."]}